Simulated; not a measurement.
{"formula": "Zr5O2N", "space_group": "C2/c", "property": "orbital make-up of the electronic states", "method": {"name": "r²SCAN, with Löwdin's projections of the states", "program": "our DFT code", "known_error": "In our tests on 61 crystals, our DFT code and VASP agreed within 0.05 eV on a centre and 1 point on a share nine times in ten, but another choice of orbitals often changes a share by 10 to 60% of itself, and typically moves a centre by 0.1 eV, or by 0.3 for an early metal's d and 0.7 for a metal's p."}, "notes": ["Our DFT code projects the states on free atoms' orbitals, made orthogonal by Löwdin's method, and our own script averages over energy, so counts and shares are approximate.", "A shell's centre is the mean energy of the middle 80% of its filled states, over all its element's atoms, and its marks are the means around their 10% and 90% points. Its count includes its share of the bonds, so a formally empty shell has one too.", "What a shell has below the lowest energy that is counted, as in the 2s bands of N, O and F, is left out, so its count can be short.", "Energies are from the Fermi level, and states are counted down to −12 eV. A shell may have gaps between its marks, so its centre is a mean and needn't be a level. Weight in a distant band can pull a mark far out, and the centre too.", "Densities of states are of both spins, and are converged to about 5%, except beside narrow peaks and in dips. Those at the Fermi level are averaged over about 0.1 eV, so beside a steep edge they take in its tail.", "The rest of the states lies in shells that aren't named, such as most elements' outer s, or in no orbital, as between the atoms. Most metals' empty p shells aren't projected on, so their neighbours' counts and shares take in part of that weight."], "structure": {"cell": {"a": 10.95, "b": 5.625, "c": 8.357, "beta": 110.89}, "sites": [["Zr", "4e", 0, 0.1672, 0.25], ["Zr", "8f", 0.0981, 0.3249, 0.9452], ["Zr", "8f", 0.2026, 0.163, 0.6482], ["O", "8f", 0.1005, 0.4988, 0.19], ["N", "4a", 0, 0, 0]], "relaxed_in": "r²SCAN", "starting_structure": "a calculated one from the Alexandria database"}, "values": {"filled_shells": {"Zr 4d": {"electrons_per_atom": 2.8, "centre_eV": -2.24, "lower_mark_eV": -6.7, "upper_mark_eV": -0.4}, "O 2p": {"electrons_per_atom": 4.9, "centre_eV": -6.96, "lower_mark_eV": -7.7, "upper_mark_eV": -5.4}, "N 2p": {"electrons_per_atom": 4.1, "centre_eV": -4.94, "lower_mark_eV": -5.5, "upper_mark_eV": -3.5}}, "states_at_the_fermi_level_per_eV_per_atom": 0.43, "mean_states_per_eV_per_atom_in_ranges_from_the_fermi_level": {"−1.5 to 0 eV": 0.65, "−0.3 to 0 eV": 0.47, "0 to 0.3 eV": 0.4, "0 to 1.5 eV": 0.42}, "shares_at_the_fermi_level_percent": {"Zr 4d": 83, "O 2p": 5, "N 2p": 2, "the rest": 10}, "states_at_the_fermi_level_per_eV_per_atom_of_its_element": {"Zr 4d": 0.56, "O 2p": 0.084, "N 2p": 0.084}}, "ground_state": {"method": "r²SCAN", "program": "our DFT code", "energy_above_hull_meV_per_atom": 51, "magnetic_order": "none"}, "notes_on_the_results": {"notes": ["Within 1.5 eV of the Fermi level the density of states, per eV and atom and averaged over about 0.1 eV, is highest (0.87) at −0.70 eV. It stays above half of that from −2.08 to −0.08 eV, which reaches beyond those 1.5 eV. Within 1.5 eV of the Fermi level it is lowest (0.30) at +0.35 eV."]}, "run_times": {"this_property": ["Our DFT code, r²SCAN single point with density of states (16 atoms, 245 k-points, 1,521-point k-mesh for the density of states): 42 s on 16 vCPUs (AMD EPYC)."]}}